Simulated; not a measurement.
{"formula": "FePd6Al", "space_group": "Cmmm", "property": "magnetic ground state among collinear orders", "method": {"name": "r²SCAN", "program": "dft", "known_error": "On metals of V to Ni other than oxides and halides in our tests, it told rightly whether a magnet has a net moment or is an antiferromagnet in 82 of 96, made strong magnets' net moments 14% too large on average, and gave moments to 13 of 22 that have no magnetic order. Its competing phases and elements may have used any of our builds. Put on one zero, their energies agreed within 0.13 meV per atom in nine of ten, but about one magnetic run in fifty ended in another state."}, "notes": ["The moments are spins alone, and a site's is that within a sphere whose radius is about 0.4 of its atom's shortest bond.", "A label such as Pd1 counts that element's sites, in the structure's order.", "Moments that are too large can reverse the polarisation's sign, as they do in iron.", "r²SCAN puts the magnetic metals Cr, Fe and Co too low in energy beside many of their compounds, so one that has been made can seem unstable, most of all where that element is among its competing phases.", "In our tests r²SCAN made most magnetic metals' net moments too large, a few by over half. A weak moment can be several times too large, and even a large one may not be real."], "caution": "Some of these results are doubtful; see the notes after them.", "values": {"magnetic_order": "ferromagnetic", "kind_of_order_is_decided_in_this_method": true, "net_moment_μB_per_formula_unit": 4.33, "magnetisation_T": 0.43, "site_moments_μB": {"Fe": 3.54, "Pd1": 0.16, "Pd2": 0.07, "Pd3": 0.26}, "spin_polarisation_at_fermi_level_percent": -26, "list_of_orders": [{"order": "parallel spins", "energy_meV_per_magnetic_atom": 0}, {"order": "spins opposed in none of the Fe–Fe pairs at 4.01 Å and all at 5.39 Å", "energy_meV_per_magnetic_atom": 10.7}, {"order": "spins opposed in all of the Fe–Fe pairs at 4.01 Å and all at 5.39 Å", "energy_meV_per_magnetic_atom": 10.9}, {"order": "spins opposed in none of the Fe–Fe pairs at 4.01 Å and half at 5.39 Å", "energy_meV_per_magnetic_atom": 14.6}]}, "structure": {"cell": {"a": 7.46, "b": 7.769, "c": 4.009}, "sites": [["Fe", "2a", 0, 0, 0], ["Pd", "4e", 0.25, 0.25, 0], ["Pd", "4h", 0.2943, 0, 0.5], ["Pd", "4j", 0, 0.208, 0.5], ["Al", "2b", 0.5, 0, 0]], "relaxed_in": "r²SCAN", "starting_structure": "a calculated one from the Alexandria database"}, "ground_state": {"method": "r²SCAN", "program": "dft", "energy_above_hull_meV_per_atom": 25}, "notes_on_the_results": {"notes": ["By their coarse meshes of k-points, the list's energies can be several meV off.", "The polarisation is averaged over about 0.1 eV, and is negative since it favours the minority spin.", "This is the lowest state found from eight collinear starts. The list's distances and energies, per Fe, are from rougher runs with fewer k-points, on the structure relaxed from parallel spins. With the two compared states relaxed and with the full k-points, the best other state (spins opposed in all of the pairs at 4.01 Å and all at 5.39 Å) lies 9.2 meV per Fe higher. The list leaves out further states, from +17.2 up."]}}